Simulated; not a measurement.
{"material": "amorphous Al₇₄La₁₉Si₇ oxide", "family": "amorphous high-κ oxides", "design": {"base": "Al", "second": "La", "second_percent": 19, "third": "Si", "third_percent": 7, "fourth": null, "fourth_percent": 0, "nitrogen": 0}, "nominal_atomic_percent": {"Al": 29.19, "La": 7.5, "O": 60.55, "Si": 2.76}, "method": "One cell of this glass, which learned potentials quenched from the melt and DFT then relaxed. One cell's values scatter about the glass's. Springs kept the hot anions from pairing. So fast a quench leaves more disorder than a real glass has, and the composition may really crystallise or unmix. VASP then calculated the cells in r²SCAN+rVV10 at one k-point, without spin. A cell counts as relaxed if no force is over 0.15 eV/Å. A learned potential proposes how the ions follow a strain or a field, and directions in which it slides are pinned. That can leave one cell's modulus a fifth too high. The moduli are Voigt's averages, an upper bound. Neighbours are counted within 1.32 times the cation's usual distance to its three nearest anions, and their means are over the cations. The mean bond length averages each kind of bond's median. The formation energy is from the elements' crystals and molecules, whose runs had their own cutoff and k-meshes, with no correction. The electrons' responses are plain r²SCAN's. The spectrum is of independent electrons on a finer mesh, with the empty bands raised by HSE06's shift. Tauc's line is fitted where α is 30,000 to 200,000 per cm, and no gap is given where it ends well below the cells' lowest transitions. The index is at 633 nm, from ε∞ in a finite field, with that spectrum's dispersion.", "check_against_measurements": {"summary": "Against measurements on dense films and bulk glasses of oxides and oxynitrides, this method's mean error, and its root-mean-square error in a change, were: density 1% low and 5% (45 cases); Young's modulus 18% low and 21% (29 cases); index 1% high and 3% (34 cases); dielectric constant κ 3% low and 37% (76 cases); Tauc gap 13% low and 23% (31 cases, and 1 with no value). Over amorphous materials of all sorts, they were 1% high and 2% for 50 bond lengths, and 1% high and 13% for 53 coordination numbers. No formation energy or thermal conductivity was compared.", "properties": {"density": {"bar": "met", "least_change_taken_as_resolved": "12%"}, "Young's modulus": {"bar": "missed, with an error in a change of 21% (23% among films), against a bar of 11% and 64% for predicting no change", "least_change_taken_as_resolved": "26%"}, "refractive index": {"bar": "missed, with an error in a change of 4.1% among films, against a bar of 3.5% and 19% for predicting no change", "least_change_taken_as_resolved": "7%"}, "dielectric constant κ": {"bar": "missed, with an error in a change of 37% (45% among films), against a bar of 15% and 90% for predicting no change", "least_change_taken_as_resolved": "57%"}, "Tauc gap": {"bar": "missed, with an error in a change of 23%, against a bar of 9% and 39% for predicting no change", "least_change_taken_as_resolved": "26%"}, "mean bond length": {"bar": "missed, with an error in a change of 2.7% among films, against a bar of 2% and 22% for predicting no change", "least_change_taken_as_resolved": "4%"}, "mean coordination number": {"bar": "missed, with an error in a change of 13% (15% among films), against a bar of 10% and 69% for predicting no change", "least_change_taken_as_resolved": "17%"}}}, "atoms_in_the_cell": {"Al": 30, "La": 8, "O": 63, "Si": 3}, "density_g_per_cm3": 3.85, "youngs_modulus_gpa": 102.603, "mean_coordination": 4.829, "mean_bond_length_angstrom": 1.988, "formation_energy_ev_per_atom": -3.325, "static_dielectric_constant": 11.802, "refractive_index": 1.739, "tauc_gap_ev": 6.233, "bulk_modulus_gpa": 93.424, "shear_modulus_gpa": 38.955, "electronic_dielectric_constant": 2.976, "hse06_gap_between_levels_at_gamma_ev": 5.295, "failures": [], "structure_from_the_learned_potential": {"cubic_cell_side_angstrom": 10.925, "positions_angstrom": {"Al": [[8.371, 5.185, 4.227], [1.612, 4.288, 3.287], [4.387, 5.023, 9.806], [1.453, 6.319, 8.887], [2.141, 10.312, 7.707], [8.702, 6.61, 1.678], [7.209, 9.292, 10.078], [6.543, 6.442, 6.463], [4.185, 2.796, 3.526], [7.305, 1.445, 0.388], [10.211, 2.179, 10.796], [7.591, 6.269, 9.052], [4.59, 2.321, 0.673], [0.093, 6.897, 3.656], [1.241, 2.199, 5.023], [2.098, 0.96, 10.569], [5.955, 6.952, 0.412], [3.596, 7.984, 6.289], [9.432, 0.361, 6.042], [5.622, 10.156, 1.774], [1.593, 5.276, 5.979], [2.549, 0.534, 2.663], [6.686, 4.218, 1.855], [3.885, 0.247, 5.414], [1.929, 4.025, 0.215], [1.268, 9.452, 4.999], [2.997, 8.917, 2.814], [8.401, 9.824, 1.988], [6.414, 1.38, 5.554], [2.607, 6.717, 1.589]], "La": [[7.08, 9.146, 5.173], [9.898, 3.624, 7.286], [0.342, 9.246, 0.841], [4.681, 5.784, 4.27], [9.403, 2.031, 3.308], [3.714, 8.469, 9.913], [5.152, 0.894, 8.523], [10.14, 8.101, 7.527]], "O": [[3.241, 0.604, 7.04], [0.85, 5.147, 10.163], [8.572, 9.757, 8.92], [0.797, 10.019, 6.624], [0.639, 5.878, 7.365], [1.08, 2.488, 10.87], [9.114, 4.173, 5.395], [7.938, 3.964, 3.029], [9.105, 8.289, 1.568], [9.572, 5.411, 0.774], [2.515, 1.059, 4.446], [0.741, 2.802, 3.38], [5.009, 3.645, 8.708], [9.059, 9.59, 6.066], [5.265, 4.003, 2.856], [10.674, 1.341, 5.34], [2.962, 6.389, 5.907], [1.245, 3.513, 6.218], [3.398, 7.253, 3.131], [9.25, 1.126, 7.61], [9.719, 10.776, 2.523], [3.629, 3.802, 10.879], [6.947, 6.014, 1.597], [3.068, 8.783, 7.719], [7.71, 10.432, 0.48], [7.152, 6.335, 4.813], [1.544, 9.854, 3.272], [9.814, 3.557, 9.786], [7.523, 4.592, 8.133], [3.481, 2.041, 2.117], [5.599, 4.959, 6.488], [2.637, 8.525, 1.055], [2.0, 4.942, 1.719], [1.918, 10.595, 9.409], [4.151, 6.383, 0.572], [4.983, 1.692, 4.604], [5.888, 5.991, 9.748], [5.611, 10.771, 6.062], [0.284, 8.013, 4.98], [3.155, 6.055, 9.035], [6.442, 2.447, 6.928], [8.869, 2.111, 0.992], [0.855, 7.237, 2.122], [6.912, 9.79, 2.965], [0.875, 5.469, 4.34], [7.527, 1.257, 9.534], [9.358, 6.342, 3.335], [5.701, 9.723, 9.247], [0.832, 7.871, 9.398], [3.792, 1.313, 10.353], [9.424, 6.029, 9.122], [5.746, 0.877, 1.127], [6.305, 3.111, 0.531], [10.152, 0.642, 9.998], [7.658, 7.224, 7.515], [7.997, 0.915, 5.043], [5.565, 8.681, 0.781], [4.066, 10.309, 2.696], [1.658, 0.274, 1.171], [7.526, 7.57, 10.374], [3.156, 9.353, 5.154], [5.31, 7.672, 6.045], [3.066, 3.951, 4.24]], "Si": [[10.09, 5.093, 10.248], [8.863, 0.427, 9.029], [6.149, 3.904, 7.608]]}}, "structure_relaxed_by_dft": {"cubic_cell_side_angstrom": 10.913, "positions_angstrom": {"Al": [[8.352, 5.276, 4.222], [1.605, 4.286, 3.264], [4.385, 5.02, 9.801], [1.441, 6.316, 8.879], [2.083, 10.308, 7.704], [8.7, 6.64, 1.604], [7.211, 9.233, 10.136], [6.533, 6.475, 6.443], [4.166, 2.785, 3.517], [7.308, 1.432, 0.403], [10.213, 2.156, 10.804], [7.6, 6.237, 9.041], [4.591, 2.307, 0.679], [0.1, 6.918, 3.602], [1.245, 2.227, 5.03], [2.1, 0.943, 10.562], [5.966, 6.909, 0.413], [3.564, 7.995, 6.275], [9.458, 0.331, 6.047], [5.608, 10.126, 1.757], [1.563, 5.308, 5.95], [2.517, 0.523, 2.659], [6.691, 4.203, 1.88], [3.851, 0.262, 5.446], [1.941, 4.003, 0.199], [1.269, 9.443, 4.98], [2.942, 8.899, 2.691], [8.413, 9.813, 2.026], [6.399, 1.397, 5.56], [2.621, 6.684, 1.549]], "La": [[7.04, 9.168, 5.168], [9.883, 3.534, 7.255], [0.361, 9.178, 0.594], [4.666, 5.784, 4.263], [9.376, 2.048, 3.337], [3.799, 8.396, 9.836], [5.167, 0.891, 8.512], [10.104, 8.031, 7.467]], "O": [[3.209, 0.611, 7.076], [0.858, 5.118, 10.134], [8.598, 9.678, 8.983], [0.749, 10.061, 6.581], [0.646, 5.913, 7.349], [1.092, 2.47, 10.859], [9.105, 4.43, 5.507], [7.906, 3.976, 3.11], [9.159, 8.317, 1.527], [9.57, 5.387, 0.762], [2.5, 1.07, 4.452], [0.741, 2.794, 3.373], [4.993, 3.656, 8.704], [9.033, 9.558, 6.051], [5.245, 3.991, 2.845], [10.626, 1.463, 5.42], [2.949, 6.4, 5.87], [1.259, 3.549, 6.213], [3.428, 7.27, 3.074], [9.257, 1.045, 7.636], [9.609, 10.804, 2.724], [3.64, 3.783, 10.867], [6.955, 5.99, 1.601], [2.968, 8.747, 7.715], [7.726, 10.419, 0.513], [7.108, 6.424, 4.769], [1.553, 9.846, 3.267], [9.814, 3.516, 9.765], [7.522, 4.556, 8.211], [3.463, 2.023, 2.109], [5.645, 4.966, 6.48], [2.649, 8.481, 0.941], [1.997, 4.93, 1.694], [1.856, 10.57, 9.409], [4.181, 6.337, 0.563], [4.969, 1.693, 4.602], [5.854, 6.051, 9.684], [5.579, 10.793, 6.094], [0.298, 7.996, 4.965], [3.142, 6.054, 9.035], [6.45, 2.454, 6.937], [8.867, 2.107, 1.012], [0.895, 7.249, 2.08], [6.879, 9.707, 2.945], [0.87, 5.481, 4.295], [7.524, 1.221, 9.538], [9.345, 6.382, 3.277], [5.749, 9.693, 9.217], [0.778, 7.85, 9.416], [3.795, 1.284, 10.342], [9.434, 6.009, 9.101], [5.748, 0.868, 1.139], [6.315, 3.102, 0.546], [10.142, 0.599, 10.046], [7.668, 7.201, 7.512], [7.992, 0.924, 5.088], [5.621, 8.662, 0.722], [4.036, 10.272, 2.626], [1.636, 0.238, 1.157], [7.579, 7.499, 10.413], [3.143, 9.395, 5.202], [5.279, 7.69, 6.075], [3.055, 3.95, 4.219]], "Si": [[10.087, 5.056, 10.218], [8.862, 0.369, 9.059], [6.156, 3.911, 7.622]]}}, "run_times": ["melt and quench on the learned potential PET-MAD-S 1.6 (with VASP's single points, to correct its pressure), 6 runs (99 to 104 atoms): 3,023 to 7,752 s each on 4 vCPUs (AMD EPYC).", "r²SCAN+rVV10 relaxation in VASP, 6 runs (99 to 104 atoms): 223 to 892 s each on 16 vCPUs (AMD EPYC).", "r²SCAN response to a field in VASP, 4 runs (99 to 104 atoms): 893 to 1,192 s each on 16 vCPUs (AMD EPYC, Intel Xeon).", "r²SCAN+rVV10 force constants in VASP, 4 runs (99 to 104 atoms): 502 to 995 s each on 16 vCPUs (AMD EPYC).", "r²SCAN+rVV10 elastic constants in VASP, 6 runs (99 to 104 atoms): 426 to 1,686 s each on 16 vCPUs (AMD EPYC, Intel Xeon).", "HSE06 levels in VASP, 4 runs (99 to 104 atoms): 95 to 282 s each on 16 vCPUs (AMD EPYC, Intel Xeon).", "r²SCAN optical spectrum in VASP, 4 runs (99 to 104 atoms): 353 to 1,542 s each on 16 vCPUs (AMD EPYC, Intel Xeon)."]}